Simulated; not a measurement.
{"film": "amorphous Ga–Zn oxide (Ga:Zn = 5:1)", "defect": "an oxygen vacancy", "method": "Plane-wave PAW DFT in VASP 6.6.1, with the potentials In_d, Ga_d_GW, Zn, O and H, at 450 eV, in a periodic amorphous cell of about 72 metal atoms, made self-consistent at the one k-point (¼, ¼, ¼). Each run begins with a rough one in PBEsol, which in a charged cell gives a BRMIX warning, as it starts from neutral atoms. Every run is a single point at a structure that r²SCAN relaxed in our DFT code, in a cell that a learned potential had quenched. A defect's structure is a minimum from a search about one site. It needn't be the lowest there, nor its charge the stable one. The cell has one defect for about 100 O, and a uniform background cancels any charge. Its O are matched to the perfect film's by the least movement, which also names any vacant site, and a distance from the defect is from the nearest of that site and its H. r²SCAN and LAK are meta-GGAs, and HSE06 is a screened hybrid. A shift is a core electron's binding energy, as XPS sees it, less its element's mean in the perfect cell. An initial-state shift has no hole, and is that of the depth of r²SCAN's 1s level, for the metals too. A shift with the hole comes from the cost in total energy of taking an electron from one atom's O 1s, In 3d, Ga 2p or Zn 2p shell and out of the cell, while the valence electrons relax, without spin, and the atoms and the other core electrons are held. That cost less the 1s level's depth is set against its mean over eight O, or two atoms of that metal, drawn at random from the perfect cell, and the difference is added to the initial-state shift. A defect's cell is aligned with the perfect one on the levels of the half of the atoms that lie furthest from the defect. The atoms described are any hydroxyl's O, the nearest metal to any H on metal and, where electrons are trapped, the nearby metal or pair of metals whose spheres gain most s electrons in r²SCAN. Beside an H, those must also match the metals that hold the electrons in our DFT code. If that leaves no O or no metal, the most changed one is added, which is that within 4 Å whose 1s level the defect moves most, up or down. In, Ga and Zn count as bonded to O within 2.65, 2.35 and 2.5 Å, and to H within 2.45, 2.2 and 2.25, and H to O within 1.3.", "film's_making": "The film is modelled by 8 cubic, periodic and stoichiometric cells of 174 atoms, with no surface and no hydrogen of their own. A learned potential cooled each from a melt, at 10 K/ps from 1,900 to 700 K, at no pressure. r²SCAN relaxed the cells to zero pressure, though a cube keeps a shear stress of about 1 GPa, and aged them: it put a vacancy (neutral, and +2) or a proton at each O, or a hydride beside each metal atom, relaxed, undid that and relaxed again, and kept any form that was over 0.04 eV lower with no O–O or metal–metal bond. A wider search can still find lower ones. A sputtered or ALD film isn't made so, and its structure may differ.", "known_errors": "An initial-state shift can have the wrong sign beside a defect: in our first 450 or so defects, r²SCAN's hole added 0.4 to 1.0 eV at a hydroxyl, and took 0.3 to 1.0 eV from a metal with trapped electrons, 0.2 ± 0.1 from a hydride's metal and 0.1 ± 0.2 from an O beside a vacancy. Beside a charged defect that was alone, with no free carriers, the shifts would be roughly 0.2 eV higher for each positive charge and lower for each negative one, which can be 100% of them, and that isn't added. The few drawn atoms leave the zero of the shifts with a hole unsure by about 0.04 eV, or 8% of a shift of 0.5 eV. In five defects' cells, a cutoff of 600 eV or four k-points moved r²SCAN's shifts by at most 0.01 eV, or 2% of their mean size. Between gases, such shifts were within about 5% of those of PySCF with all electrons, though each metal had only two or three gases. No larger cell was tried, and no second code has repeated a film.", "lab_check": "Against hydroxyls' measured O 1s shifts in eight crystalline hydroxides and oxyhydroxides, r²SCAN's were 14% (0.16 eV) off on average, mostly too small, which passes our bar of 25%. LAK's and HSE06's were 12% off. In amorphous InGaZnO₄, ZnGa₂O₄ and ZnAl₂O₄, seven separations of O 1s from a metal's line, less the same in that metal's own oxide, were 92% (0.23 eV) off in r²SCAN, which misses that bar, though the sources themselves scatter by 0.1 to 0.3 eV. The shifts of metal–metal bonds in GaSe and InSe had the right sign and were 33% too small, but are too few for a test. No shift at a vacancy or a hydride was checked.", "series": "XPS shifts: oxygen vacancies in amorphous Ga–Zn oxide (Ga:Zn = 5:1)", "cell": {"name": "cell 5, site 133", "atoms_with_no_defect": "Ga60 Zn12 O102", "side_Å": 12.83, "film's_density_g/cm³": 5.2}, "charge": "+2", "metals_about_the_vacant_site_in_the_perfect_film": "Ga2Zn", "atoms_within_4_Å_of_the_defect_or_described_below,_by_their_numbers_in_this_cell,_xyz_in_Å": "the vacant site: 0.00 0.00 0.00; O 97: 0.42 0.90 1.25; Ga 11: -0.75 1.81 0.06; Ga 4: 1.71 -0.44 1.11; O 132: 1.89 -1.35 -0.59; Zn 71: 0.64 -1.14 -2.12; O 86: 0.27 2.58 -1.23; O 148: -2.14 1.48 -1.25; O 160: -0.08 0.43 -3.01; O 116: 1.30 -1.90 2.08; O 111: -1.35 2.65 1.59; O 172: 2.98 1.08 -1.27; O 121: -1.81 -1.59 2.45; O 137: -0.45 -2.70 -2.29; Ga 56: 0.16 2.26 2.77; Zn 69: -0.12 -1.61 3.31; Ga 13: 2.01 2.54 -1.84; O 96: 3.37 0.20 1.69; Ga 54: -0.43 2.26 -3.05; Ga 5: -3.17 0.16 -2.17; Ga 16: 2.01 -3.30 -0.39; O 164: -3.85 -0.53 0.56; Ga 59: 3.68 -0.68 -1.20", "atoms": [{"line": "O 1s of atom 97", "is": "the most changed O within 4 Å", "neighbours_(and_how_many_O_each_metal_has)": "Ga at 1.86 Å (4 O), Ga at 1.91 Å (4 O), Ga at 2.06 Å (5 O)", "from_the_defect_Å": 1.6, "in_the_perfect_film": "Ga at 1.81 Å (4 O), Ga at 1.92 Å (5 O), Zn at 2.02 Å (4 O)", "moved_from_there_Å": 1.33, "initial-state_shift_in_r²SCAN_eV": 0.87, "of_which_the_change_from_the_perfect_film_eV": 1.32, "shift_with_the_hole_eV": {"r²SCAN": 0.74, "LAK": 0.78, "HSE06": 0.78}}, {"line": "Zn 2p of atom 71", "is": "the most changed metal within 4 Å", "neighbours": "O at 1.91, 1.95, 1.99 and 2.03 Å; nearest metal Ga at 2.83 Å", "from_the_defect_Å": 2.49, "in_the_perfect_film": "O at 1.93, 1.96, 1.97 and 2.06 Å; nearest metal Ga at 3.05 Å", "moved_from_there_Å": 0.6, "initial-state_shift_in_r²SCAN_eV": 0.69, "of_which_the_change_from_the_perfect_film_eV": 0.69, "shift_with_the_hole_eV": {"r²SCAN": 0.59, "LAK": 0.56, "HSE06": 0.61}}], "other_atoms_within_4_Å": {"columns": "the atom (and its neighbours), its distance from the defect in Å, its initial-state shift in r²SCAN, and the change in that from the perfect film, in eV", "rows": ["Ga 11 (4 O) 1.96 0.84 0.58", "Ga 4 (4 O, was 5 O) 2.08 0.59 0.60", "O 132 (Ga3Zn) 2.40 1.62 1.00", "O 86 (Ga3) 2.87 0.39 0.41", "O 148 (Ga3) 2.89 0.99 0.22", "O 160 (Ga2Zn) 3.05 0.30 0.40", "O 116 (Ga2Zn, was Ga2Zn2) 3.10 -0.27 0.33", "O 111 (Ga3) 3.37 0.50 -0.19", "O 172 (Ga3) 3.42 0.22 0.33", "O 121 (Ga2Zn) 3.44 -0.08 0.08", "O 137 (GaZn2) 3.57 -0.29 0.10", "Ga 56 (5 O, was 4 O) 3.58 0.65 0.27", "Zn 69 (4 O) 3.69 0.12 0.52", "Ga 13 (4 O) 3.73 0.20 0.22", "O 96 (Ga3) 3.78 0.66 0.35", "Ga 54 (4 O) 3.82 0.51 0.16", "Ga 5 (4 O) 3.84 0.37 0.21", "Ga 16 (4 O) 3.88 0.27 0.29", "O 164 (GaZn2) 3.92 -0.36 0.04", "Ga 59 (5 O) 3.93 0.40 0.37"]}, "initial-state_shifts_in_r²SCAN_of_the_cell's_101_O": {"mean_change_from_the_perfect_film_of_the_12_within_4_Å_eV": 0.37, "greatest_eV": {"here": 1.62, "at_the_same_sites_in_the_perfect_film": 0.77}, "number_over_+0.8_eV": {"here": 3, "at_the_same_sites_in_the_perfect_film": 0}}, "rough_addition_to_the_shifts_beside_the_defect_if_it_were_alone,_with_no_background_or_free_carriers,_as_a_point_charge_in_the_film's_calculated_static_permittivity_eV": 0.47, "mean_seconds_for_one_hole_on_16_vCPUs,_with_the_last_two_starting_from_r²SCAN's_orbitals": {"the start in PBEsol": 290, "r²SCAN": 372, "LAK": 450, "HSE06": 3474}, "run_times": ["r²SCAN ground state, with core levels and field gradients, in VASP, 2 runs (173 to 174 atoms): 496 to 642 s each on 16 vCPUs (AMD EPYC, Intel Xeon).", "single points with a core hole in r²SCAN, then LAK, then HSE06, in VASP, 2 runs (173 atoms): 4,205 to 4,973 s each on 16 vCPUs (AMD EPYC, Intel Xeon).", "LAK ground state, with core levels and field gradients, in VASP (173 atoms): 825 s on 16 vCPUs (AMD EPYC).", "HSE06 ground state, with core levels and field gradients, in VASP (173 atoms): 3,102 s on 16 vCPUs (Intel Xeon)."]}